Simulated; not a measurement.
{"formula": "CoRuAlSi", "space_group": "Pmmm", "property": "Mössbauer parameters", "of": {"nucleus": "99Ru"}, "method": {"name": "r²SCAN", "program": "dft", "known_error": "In our tests its isomer shifts missed 11 measured ones by 0.06 mm/s on average, of a range of 1.9."}, "notes": ["The parameters are for atoms at rest. Velocities are for the γ ray of 89.4 keV. The coupling is eQVzz, for the excited level's tabulated quadrupole moment Q of +231 mb (Stone, IAEA, INDC(NDS)-0833, 2021).", "The hyperfine field rests on the calculated magnetic order, leaves out its orbital and dipolar parts, which can be as large, and isn't given as a value. In our tests on two oxides, with parallel spins, it was 0.9 and 2.9 times the measured one.", "The isomer shift is against Ru metal, from the density at the nucleus by a straight line that is fitted to the measured shifts of 11 sites. Four of those are complex ions, which we calculated in salts of our own choice. We haven't compared this nucleus's calculated couplings with measured ones.", "The gradients are those of the magnetic state, whose order, uneven filling of the orbitals or slight distortion can give a site a gradient or an asymmetry that the structure's symmetry forbids.", "The remaining notes are on the crystal's structure and ground state.", "r²SCAN puts the magnetic metals Cr, Fe and Co too low in energy beside many of their compounds, so one that has been made can seem unstable, most of all where that element is among its competing phases.", "r²SCAN can give a metal moments that are too large, or that the real one lacks, and can choose the wrong order."], "caution": "Some of these results are doubtful; see the notes after them.", "structure": {"cell": {"a": 2.912, "b": 4.014, "c": 4.034}, "sites": [["Co", "1a", 0, 0, 0], ["Ru", "1g", 0, 0.5, 0.5], ["Al", "1f", 0.5, 0.5, 0], ["Si", "1d", 0.5, 0, 0.5]], "relaxed_in": "r²SCAN", "starting_structure": "a calculated one from the Alexandria database"}, "values": {"sites": {"Ru": {"isomer_shift_mm_per_s": -0.36, "quadrupole_coupling_mm_per_s": 0.12, "Vzz_1e21_V_per_m2": 1.53, "asymmetry": 0.0, "Vzz_axis": "along a", "contact_hyperfine_field_T": null}}}, "ground_state": {"method": "r²SCAN", "program": "dft", "energy_above_hull_meV_per_atom": 35, "magnetic_order": "antiferromagnetic", "kind_of_order_is_decided_in_this_method": false}, "notes_on_the_results": {"notes": ["At Ru, a coarser mesh of k-points changes the quadrupole coupling by 0.01 mm/s.", "At Ru the calculation gives a contact hyperfine field of zero.", "By Löwdin's projections, Ru's d orbitals hold 7.70 electrons, and dxy + dx²−y² − (dxz + dyz)/2 − dz² is +0.07, with z along the axis of Vzz. These counts move charge from anions to cations, so they compare only between sites with like neighbours, and to about 0.03 electron. A positive imbalance makes Vzz more positive, but uneven p orbitals, which aren't counted, often outweigh it.", "The remaining notes are on the crystal's structure and ground state.", "The magnetic order is undecided, since the lowest states are too close to rank with confidence."]}, "run_times": {"this_property": ["r²SCAN single point with electric field gradients, 2 runs (8 atoms, spin-polarised): 22 s (1,980 k-points) and 46 s (3,920 k-points) on 16 vCPUs (AMD EPYC).", "r²SCAN single point (8 atoms, 2,160 k-points, spin-polarised): 37 s on 16 vCPUs (AMD EPYC).", "Together these used 28 vCPU-minutes."]}}